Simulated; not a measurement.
{"series": "Guests in place of Co at 0.0 and 3.8 Å in CoSi₂(110)", "what_changes": "the guest", "about": "These values are gathered from the members' own records, and the series may have further members that aren't given here. A pair of members is compared in the methods that have both. The methods disagree on it if two put it in opposite orders, each by more than any stated margin, and it's otherwise too close to tell if one is within that margin. Signs are counted likewise. A percentage is null where the mean size is within the margin. Agreement between methods doesn't show that they're right.", "quantities": [{"quantity": "the formation energy at the inner site, in eV", "methods_and_checks": ["Plane-wave PAW DFT in VASP 6.6.1, with its usual datasets at 450 eV. rev-vdW-DF2 made the structures, from the proposals of the learned potential PET-MAD. RPBE, BEEF-vdW and r²SCAN+rVV10 are single points on those, with all lengths scaled to each one's own lattice. The face is an ideal one, in a small cell with no other defect, and energies are electronic unless they say otherwise. The outer site is that element's outermost, and the inner one the deepest that was calculated on the same sublattice, each with its depth under the face's outermost atoms. B, C, N, O, P, S, the halogens, Ga, As, In and Sb are counted from their hydrides less H2, H from H2, Mn from its free atom, and the rest from their solids. Our check against measurements, mostly quoted ones, had only lone atoms in pure metals, with no halogen and only two on a lattice site. It added the interstitials' zero-point energies. For the deepest H's energy against the enthalpy of solution in the bulk, in 14 cases (H), rev-vdW-DF2 was off by a mean 0.11 eV (24% of their mean size), and by 21% in the changes between them, which met our mark. The first figure is 42% in RPBE, 52% in BEEF-vdW and 23% in r²SCAN+rVV10. For the face's state against the deepest, beside the enthalpy of segregation, in 15 cases (C, S, Si and H), rev-vdW-DF2 was off by a mean 0.29 eV (23% of their mean size), and by 56% in the changes between them, which missed our mark. The first figure is 25% in RPBE, 25% in BEEF-vdW and 30% in r²SCAN+rVV10. Those on a lattice site were off by 0.70 eV (50%) and 0.75 eV (79%), against measurements that we had marked beforehand as weak."], "members": [{"member": "H", "note": "At 0.0 Å the guest lies 2.3 Å off the site, at the side of the vacancy, whose own cost these energies include. At 3.8 Å the guest lies 1.0 Å off the site, at the side of the vacancy, whose own cost these energies include.", "rev-vdW-DF2": 2.39, "RPBE": 2.49, "BEEF-vdW": 2.51, "r²SCAN+rVV10": 2.39}, {"member": "B", "BEEF-vdW": 0.7}, {"member": "C", "rev-vdW-DF2": 4.15, "RPBE": 4.54, "BEEF-vdW": 4.26, "r²SCAN+rVV10": 4.27}, {"member": "O", "note": "At 0.0 Å the guest lies 1.6 Å off the site, beside or over the vacancy, rather than in it. At 3.8 Å the guest lies 1.1 Å off the site, beside or over the vacancy, rather than in it. The state at 1.9 Å isn't the lowest that was found. A structure with the guest over 2.4 Å from the site lies 1.31 eV lower, in rev-vdW-DF2 on the structures' mesh, and such structures weren't sought for themselves.", "rev-vdW-DF2": 1.79, "RPBE": 2.24, "BEEF-vdW": 1.92, "r²SCAN+rVV10": 1.8}, {"member": "F", "note": "At 0.0 Å the guest lies 2.4 Å off the site, beside or over the vacancy, rather than in it. At 3.8 Å the guest lies 1.1 Å off the site, beside or over the vacancy, rather than in it. The state at 1.9 Å isn't the lowest that was found. A structure with the guest over 2.4 Å from the site lies 1.43 eV lower, in rev-vdW-DF2 on the structures' mesh, and such structures weren't sought for themselves.", "rev-vdW-DF2": 2.4, "RPBE": 2.77, "BEEF-vdW": 2.52, "r²SCAN+rVV10": 2.34}, {"member": "Mg", "note": "At 0.0 Å the guest lies 1.0 Å off the site, beside or over the vacancy, rather than in it. The state at 1.9 Å has one of the film's atoms 1.5 Å off its site, so its energy includes that rearrangement. The state at 1.9 Å isn't the lowest that was found. A structure with the guest over 2.4 Å from the site lies 1.32 eV lower, in rev-vdW-DF2 on the structures' mesh, and such structures weren't sought for themselves.", "rev-vdW-DF2": 3.18, "RPBE": 3.11, "BEEF-vdW": 3.12, "r²SCAN+rVV10": 3.24}, {"member": "Al", "note": "The state at 1.9 Å isn't the lowest that was found. A structure with the guest over 2.4 Å from the site lies 0.96 eV lower, in rev-vdW-DF2 on the structures' mesh, and such structures weren't sought for themselves.", "rev-vdW-DF2": 2.36, "RPBE": 2.27, "BEEF-vdW": 2.24, "r²SCAN+rVV10": 2.34}, {"member": "Si", "note": "The state at 1.9 Å isn't the lowest that was found. A structure with one of the film's atoms moved by over 1.5 Å lies 0.15 eV lower, in rev-vdW-DF2 on the structures' mesh, and such structures weren't sought for themselves.", "rev-vdW-DF2": 1.98, "RPBE": 1.86, "BEEF-vdW": 1.87, "r²SCAN+rVV10": 1.86}, {"member": "P", "rev-vdW-DF2": 1.34, "RPBE": 1.73, "BEEF-vdW": 1.46, "r²SCAN+rVV10": 1.34}, {"member": "S", "note": "At 0.0 Å the guest lies 2.0 Å off the site, beside or over the vacancy, rather than in it. The state at 1.9 Å isn't the lowest that was found. A structure with the guest over 2.4 Å from the site lies 1.11 eV lower, in rev-vdW-DF2 on the structures' mesh, and such structures weren't sought for themselves.", "rev-vdW-DF2": 1.89, "RPBE": 2.44, "BEEF-vdW": 2.19, "r²SCAN+rVV10": 1.98}, {"member": "Cl", "note": "At 0.0 Å the guest lies 2.4 Å off the site, beside or over the vacancy, rather than in it. The state at 1.9 Å isn't the lowest that was found. A structure with the guest over 2.4 Å from the site lies 2.92 eV lower, in rev-vdW-DF2 on the structures' mesh, and such structures weren't sought for themselves.", "rev-vdW-DF2": 3.7, "RPBE": 4.25, "BEEF-vdW": 4.04, "r²SCAN+rVV10": 3.91}, {"member": "Ti", "note": "At 3.8 Å the guest lies 0.9 Å off the site, beside or over the vacancy, rather than in it. The state at 1.9 Å isn't the lowest that was found. A structure with the guest over 2.4 Å from the site lies 0.93 eV lower, in rev-vdW-DF2 on the structures' mesh, and such structures weren't sought for themselves. The state at 3.8 Å isn't the lowest that was found. A structure with the guest over 2.4 Å from the site lies 0.71 eV lower, in rev-vdW-DF2 on the structures' mesh, and such structures weren't sought for themselves.", "rev-vdW-DF2": 1.91, "RPBE": 1.83, "BEEF-vdW": 1.76, "r²SCAN+rVV10": 1.93}, {"member": "Ni", "rev-vdW-DF2": 0.04, "RPBE": 0.05, "BEEF-vdW": 0.05}, {"member": "Cu", "rev-vdW-DF2": 1.42, "RPBE": 1.41, "BEEF-vdW": 1.46, "r²SCAN+rVV10": 1.24}, {"member": "Ga", "note": "The state at 1.9 Å isn't the lowest that was found. A structure with one of the film's atoms moved by over 1.5 Å lies 0.25 eV lower, in rev-vdW-DF2 on the structures' mesh, and such structures weren't sought for themselves.", "BEEF-vdW": 1.0}, {"member": "Ge", "note": "The state at 1.9 Å isn't the lowest that was found. A structure with one of the film's atoms moved by over 1.5 Å lies 0.39 eV lower, in rev-vdW-DF2 on the structures' mesh, and such structures weren't sought for themselves.", "rev-vdW-DF2": 2.47, "RPBE": 2.42, "BEEF-vdW": 2.48, "r²SCAN+rVV10": 2.37}, {"member": "As", "note": "The state at 1.9 Å isn't the lowest that was found. A structure with one of the film's atoms moved by over 1.5 Å lies 0.55 eV lower, in rev-vdW-DF2 on the structures' mesh, and such structures weren't sought for themselves.", "rev-vdW-DF2": 1.58, "RPBE": 1.97, "BEEF-vdW": 1.71, "r²SCAN+rVV10": 1.63}, {"member": "Br", "note": "At 0.0 Å the guest lies 2.2 Å off the site, beside or over the vacancy, rather than in it. The state at 1.9 Å isn't the lowest that was found. A structure with the guest over 2.4 Å from the site lies 3.40 eV lower, in rev-vdW-DF2 on the structures' mesh, and such structures weren't sought for themselves.", "rev-vdW-DF2": 4.04, "RPBE": 4.57, "BEEF-vdW": 4.39, "r²SCAN+rVV10": 4.3}, {"member": "Zr", "note": "At 0.0 Å the guest lies 0.9 Å off the site, beside or over the vacancy, rather than in it. At 3.8 Å the guest lies 1.0 Å off the site, beside or over the vacancy, rather than in it. The state at 1.9 Å has one of the film's atoms 1.3 Å off its site, so its energy includes that rearrangement.", "rev-vdW-DF2": 2.15, "RPBE": 1.98, "BEEF-vdW": 1.97, "r²SCAN+rVV10": 2.05}, {"member": "Nb", "note": "The state at 3.8 Å isn't the lowest that was found. A structure with the guest over 2.4 Å from the site lies 0.16 eV lower, in rev-vdW-DF2 on the structures' mesh, and such structures weren't sought for themselves.", "rev-vdW-DF2": 2.3, "RPBE": 2.07, "BEEF-vdW": 2.02, "r²SCAN+rVV10": 2.25}, {"member": "Mo", "note": "The state at 1.9 Å isn't the lowest that was found. A structure with the guest over 2.4 Å from the site lies 0.58 eV lower, in rev-vdW-DF2 on the structures' mesh, and such structures weren't sought for themselves. The state at 3.8 Å isn't the lowest that was found. A structure with the guest over 2.4 Å from the site lies 0.13 eV lower, in rev-vdW-DF2 on the structures' mesh, and such structures weren't sought for themselves.", "rev-vdW-DF2": 2.21, "RPBE": 2.0, "BEEF-vdW": 1.93, "r²SCAN+rVV10": 2.18}, {"member": "Ru", "note": "The state at 1.9 Å isn't the lowest that was found. A structure with the guest over 2.4 Å from the site lies 0.19 eV lower, in rev-vdW-DF2 on the structures' mesh, and such structures weren't sought for themselves."}, {"member": "Rh", "rev-vdW-DF2": 0.05, "RPBE": -0.06, "BEEF-vdW": 0.04}, {"member": "In", "note": "At 0.0 Å the guest lies 1.0 Å off the site, beside or over the vacancy, rather than in it.", "rev-vdW-DF2": 1.75, "RPBE": 2.09, "BEEF-vdW": 1.88, "r²SCAN+rVV10": 1.76}, {"member": "Sn", "note": "At 0.0 Å the guest lies 1.0 Å off the site, beside or over the vacancy, rather than in it.", "rev-vdW-DF2": 3.83, "RPBE": 3.78, "BEEF-vdW": 3.85, "r²SCAN+rVV10": 3.88}, {"member": "Sb", "note": "At 0.0 Å the guest lies 0.9 Å off the site, beside or over the vacancy, rather than in it.", "rev-vdW-DF2": 2.41, "RPBE": 2.73, "BEEF-vdW": 2.49, "r²SCAN+rVV10": 2.52}, {"member": "I", "note": "At 0.0 Å the guest lies 2.4 Å off the site, beside or over the vacancy, rather than in it.", "rev-vdW-DF2": 4.81, "RPBE": 5.3, "BEEF-vdW": 5.09, "r²SCAN+rVV10": 5.16}, {"member": "Hf", "note": "At 0.0 Å the guest lies 0.8 Å off the site, beside or over the vacancy, rather than in it. At 3.8 Å the guest lies 0.9 Å off the site, beside or over the vacancy, rather than in it. The state at 1.9 Å has one of the film's atoms 1.3 Å off its site, so its energy includes that rearrangement. The state at 1.9 Å isn't the lowest that was found. A structure with the guest over 2.4 Å from the site lies 0.26 eV lower, in rev-vdW-DF2 on the structures' mesh, and such structures weren't sought for themselves.", "rev-vdW-DF2": 2.35, "RPBE": 2.19, "BEEF-vdW": 2.17, "r²SCAN+rVV10": 2.24}, {"member": "Ta", "note": "The state at 1.9 Å isn't the lowest that was found. A structure with the guest over 2.4 Å from the site lies 0.42 eV lower, in rev-vdW-DF2 on the structures' mesh, and such structures weren't sought for themselves. The state at 3.8 Å isn't the lowest that was found. A structure with the guest over 2.4 Å from the site lies 0.22 eV lower, in rev-vdW-DF2 on the structures' mesh, and such structures weren't sought for themselves.", "rev-vdW-DF2": 2.51, "RPBE": 2.29, "BEEF-vdW": 2.24, "r²SCAN+rVV10": 2.47}, {"member": "W", "note": "The state at 3.8 Å isn't the lowest that was found. A structure with the guest over 2.4 Å from the site lies 0.08 eV lower, in rev-vdW-DF2 on the structures' mesh, and such structures weren't sought for themselves.", "rev-vdW-DF2": 2.7, "RPBE": 2.49, "BEEF-vdW": 2.44, "r²SCAN+rVV10": 2.7}]}, {"quantity": "the energy at the outer site over that at the inner, in eV", "methods_and_checks": ["Plane-wave PAW DFT in VASP 6.6.1, with its usual datasets at 450 eV. rev-vdW-DF2 made the structures, from the proposals of the learned potential PET-MAD. RPBE, BEEF-vdW and r²SCAN+rVV10 are single points on those, with all lengths scaled to each one's own lattice. The face is an ideal one, in a small cell with no other defect, and energies are electronic unless they say otherwise. The outer site is that element's outermost, and the inner one the deepest that was calculated on the same sublattice, each with its depth under the face's outermost atoms. B, C, N, O, P, S, the halogens, Ga, As, In and Sb are counted from their hydrides less H2, H from H2, Mn from its free atom, and the rest from their solids. Our check against measurements, mostly quoted ones, had only lone atoms in pure metals, with no halogen and only two on a lattice site. It added the interstitials' zero-point energies. For the deepest H's energy against the enthalpy of solution in the bulk, in 14 cases (H), rev-vdW-DF2 was off by a mean 0.11 eV (24% of their mean size), and by 21% in the changes between them, which met our mark. The first figure is 42% in RPBE, 52% in BEEF-vdW and 23% in r²SCAN+rVV10. For the face's state against the deepest, beside the enthalpy of segregation, in 15 cases (C, S, Si and H), rev-vdW-DF2 was off by a mean 0.29 eV (23% of their mean size), and by 56% in the changes between them, which missed our mark. The first figure is 25% in RPBE, 25% in BEEF-vdW and 30% in r²SCAN+rVV10. Those on a lattice site were off by 0.70 eV (50%) and 0.75 eV (79%), against measurements that we had marked beforehand as weak."], "members": [{"member": "H", "note": "At 0.0 Å the guest lies 2.3 Å off the site, at the side of the vacancy, whose own cost these energies include. At 3.8 Å the guest lies 1.0 Å off the site, at the side of the vacancy, whose own cost these energies include.", "rev-vdW-DF2": -1.33, "RPBE": -1.25, "BEEF-vdW": -1.36, "r²SCAN+rVV10": -1.47}, {"member": "B", "rev-vdW-DF2": -0.26, "RPBE": -0.18, "r²SCAN+rVV10": -0.3}, {"member": "C", "rev-vdW-DF2": -1.07, "RPBE": -1.02, "BEEF-vdW": -1.08, "r²SCAN+rVV10": -1.12}, {"member": "O", "note": "At 0.0 Å the guest lies 1.6 Å off the site, beside or over the vacancy, rather than in it. At 3.8 Å the guest lies 1.1 Å off the site, beside or over the vacancy, rather than in it. The state at 1.9 Å isn't the lowest that was found. A structure with the guest over 2.4 Å from the site lies 1.31 eV lower, in rev-vdW-DF2 on the structures' mesh, and such structures weren't sought for themselves.", "rev-vdW-DF2": -1.61, "RPBE": -1.68, "BEEF-vdW": -1.72, "r²SCAN+rVV10": -1.76}, {"member": "F", "note": "At 0.0 Å the guest lies 2.4 Å off the site, beside or over the vacancy, rather than in it. At 3.8 Å the guest lies 1.1 Å off the site, beside or over the vacancy, rather than in it. The state at 1.9 Å isn't the lowest that was found. A structure with the guest over 2.4 Å from the site lies 1.43 eV lower, in rev-vdW-DF2 on the structures' mesh, and such structures weren't sought for themselves.", "rev-vdW-DF2": -2.48, "RPBE": -2.55, "BEEF-vdW": -2.57, "r²SCAN+rVV10": -2.63}, {"member": "Mg", "note": "At 0.0 Å the guest lies 1.0 Å off the site, beside or over the vacancy, rather than in it. The state at 1.9 Å has one of the film's atoms 1.5 Å off its site, so its energy includes that rearrangement. The state at 1.9 Å isn't the lowest that was found. A structure with the guest over 2.4 Å from the site lies 1.32 eV lower, in rev-vdW-DF2 on the structures' mesh, and such structures weren't sought for themselves.", "rev-vdW-DF2": -2.66, "RPBE": -2.35, "BEEF-vdW": -2.48, "r²SCAN+rVV10": -2.83}, {"member": "Al", "note": "The state at 1.9 Å isn't the lowest that was found. A structure with the guest over 2.4 Å from the site lies 0.96 eV lower, in rev-vdW-DF2 on the structures' mesh, and such structures weren't sought for themselves.", "rev-vdW-DF2": -1.77, "RPBE": -1.51, "BEEF-vdW": -1.55, "r²SCAN+rVV10": -1.85}, {"member": "Si", "note": "The state at 1.9 Å isn't the lowest that was found. A structure with one of the film's atoms moved by over 1.5 Å lies 0.15 eV lower, in rev-vdW-DF2 on the structures' mesh, and such structures weren't sought for themselves.", "rev-vdW-DF2": -1.38, "RPBE": -1.19, "BEEF-vdW": -1.22, "r²SCAN+rVV10": -1.43}, {"member": "P", "rev-vdW-DF2": -1.47, "RPBE": -1.33, "BEEF-vdW": -1.38, "r²SCAN+rVV10": -1.53}, {"member": "S", "note": "At 0.0 Å the guest lies 2.0 Å off the site, beside or over the vacancy, rather than in it. The state at 1.9 Å isn't the lowest that was found. A structure with the guest over 2.4 Å from the site lies 1.11 eV lower, in rev-vdW-DF2 on the structures' mesh, and such structures weren't sought for themselves.", "rev-vdW-DF2": -2.12, "RPBE": -2.16, "BEEF-vdW": -2.3, "r²SCAN+rVV10": -2.29}, {"member": "Cl", "note": "At 0.0 Å the guest lies 2.4 Å off the site, beside or over the vacancy, rather than in it. The state at 1.9 Å isn't the lowest that was found. A structure with the guest over 2.4 Å from the site lies 2.92 eV lower, in rev-vdW-DF2 on the structures' mesh, and such structures weren't sought for themselves.", "rev-vdW-DF2": -3.59, "RPBE": -3.64, "BEEF-vdW": -3.79, "r²SCAN+rVV10": -3.92}, {"member": "Ti", "note": "At 3.8 Å the guest lies 0.9 Å off the site, beside or over the vacancy, rather than in it. The state at 1.9 Å isn't the lowest that was found. A structure with the guest over 2.4 Å from the site lies 0.93 eV lower, in rev-vdW-DF2 on the structures' mesh, and such structures weren't sought for themselves. The state at 3.8 Å isn't the lowest that was found. A structure with the guest over 2.4 Å from the site lies 0.71 eV lower, in rev-vdW-DF2 on the structures' mesh, and such structures weren't sought for themselves.", "rev-vdW-DF2": -1.62, "RPBE": -1.51, "BEEF-vdW": -1.53, "r²SCAN+rVV10": -1.87}, {"member": "Ni", "rev-vdW-DF2": -0.23, "RPBE": -0.2, "BEEF-vdW": -0.24, "r²SCAN+rVV10": -0.2}, {"member": "Cu", "rev-vdW-DF2": -0.81, "RPBE": -0.76, "BEEF-vdW": -0.83, "r²SCAN+rVV10": -0.79}, {"member": "Ga", "note": "The state at 1.9 Å isn't the lowest that was found. A structure with one of the film's atoms moved by over 1.5 Å lies 0.25 eV lower, in rev-vdW-DF2 on the structures' mesh, and such structures weren't sought for themselves.", "rev-vdW-DF2": -1.86, "RPBE": -1.72, "BEEF-vdW": -1.82, "r²SCAN+rVV10": -1.85}, {"member": "Ge", "note": "The state at 1.9 Å isn't the lowest that was found. A structure with one of the film's atoms moved by over 1.5 Å lies 0.39 eV lower, in rev-vdW-DF2 on the structures' mesh, and such structures weren't sought for themselves.", "rev-vdW-DF2": -2.01, "RPBE": -1.84, "BEEF-vdW": -1.96, "r²SCAN+rVV10": -2.02}, {"member": "As", "note": "The state at 1.9 Å isn't the lowest that was found. A structure with one of the film's atoms moved by over 1.5 Å lies 0.55 eV lower, in rev-vdW-DF2 on the structures' mesh, and such structures weren't sought for themselves.", "rev-vdW-DF2": -2.2, "RPBE": -2.03, "BEEF-vdW": -2.13, "r²SCAN+rVV10": -2.29}, {"member": "Br", "note": "At 0.0 Å the guest lies 2.2 Å off the site, beside or over the vacancy, rather than in it. The state at 1.9 Å isn't the lowest that was found. A structure with the guest over 2.4 Å from the site lies 3.40 eV lower, in rev-vdW-DF2 on the structures' mesh, and such structures weren't sought for themselves.", "rev-vdW-DF2": -4.1, "RPBE": -4.04, "BEEF-vdW": -4.24, "r²SCAN+rVV10": -4.44}, {"member": "Zr", "note": "At 0.0 Å the guest lies 0.9 Å off the site, beside or over the vacancy, rather than in it. At 3.8 Å the guest lies 1.0 Å off the site, beside or over the vacancy, rather than in it. The state at 1.9 Å has one of the film's atoms 1.3 Å off its site, so its energy includes that rearrangement.", "rev-vdW-DF2": -2.05, "RPBE": -1.87, "BEEF-vdW": -1.93, "r²SCAN+rVV10": -2.25}, {"member": "Nb", "note": "The state at 3.8 Å isn't the lowest that was found. A structure with the guest over 2.4 Å from the site lies 0.16 eV lower, in rev-vdW-DF2 on the structures' mesh, and such structures weren't sought for themselves.", "rev-vdW-DF2": -1.2, "RPBE": -1.04, "BEEF-vdW": -1.02, "r²SCAN+rVV10": -1.42}, {"member": "Mo", "note": "The state at 1.9 Å isn't the lowest that was found. A structure with the guest over 2.4 Å from the site lies 0.58 eV lower, in rev-vdW-DF2 on the structures' mesh, and such structures weren't sought for themselves. The state at 3.8 Å isn't the lowest that was found. A structure with the guest over 2.4 Å from the site lies 0.13 eV lower, in rev-vdW-DF2 on the structures' mesh, and such structures weren't sought for themselves.", "rev-vdW-DF2": -0.85, "BEEF-vdW": -0.72, "r²SCAN+rVV10": -1.0}, {"member": "Ru", "note": "The state at 1.9 Å isn't the lowest that was found. A structure with the guest over 2.4 Å from the site lies 0.19 eV lower, in rev-vdW-DF2 on the structures' mesh, and such structures weren't sought for themselves.", "rev-vdW-DF2": -0.83, "RPBE": -0.83, "BEEF-vdW": -0.89, "r²SCAN+rVV10": -0.99}, {"member": "Rh", "rev-vdW-DF2": -0.79, "RPBE": -0.78, "r²SCAN+rVV10": -0.88}, {"member": "In", "note": "At 0.0 Å the guest lies 1.0 Å off the site, beside or over the vacancy, rather than in it.", "rev-vdW-DF2": -3.21, "RPBE": -3.02, "BEEF-vdW": -3.17, "r²SCAN+rVV10": -3.31}, {"member": "Sn", "note": "At 0.0 Å the guest lies 1.0 Å off the site, beside or over the vacancy, rather than in it.", "rev-vdW-DF2": -3.4, "RPBE": -3.18, "BEEF-vdW": -3.34, "r²SCAN+rVV10": -3.53}, {"member": "Sb", "note": "At 0.0 Å the guest lies 0.9 Å off the site, beside or over the vacancy, rather than in it.", "rev-vdW-DF2": -3.52, "RPBE": -3.28, "BEEF-vdW": -3.4, "r²SCAN+rVV10": -3.73}, {"member": "I", "note": "At 0.0 Å the guest lies 2.4 Å off the site, beside or over the vacancy, rather than in it.", "rev-vdW-DF2": -5.03, "RPBE": -4.87, "BEEF-vdW": -5.07, "r²SCAN+rVV10": -5.45}, {"member": "Hf", "note": "At 0.0 Å the guest lies 0.8 Å off the site, beside or over the vacancy, rather than in it. At 3.8 Å the guest lies 0.9 Å off the site, beside or over the vacancy, rather than in it. The state at 1.9 Å has one of the film's atoms 1.3 Å off its site, so its energy includes that rearrangement. The state at 1.9 Å isn't the lowest that was found. A structure with the guest over 2.4 Å from the site lies 0.26 eV lower, in rev-vdW-DF2 on the structures' mesh, and such structures weren't sought for themselves.", "rev-vdW-DF2": -1.89, "RPBE": -1.72, "BEEF-vdW": -1.76, "r²SCAN+rVV10": -2.03}, {"member": "Ta", "note": "The state at 1.9 Å isn't the lowest that was found. A structure with the guest over 2.4 Å from the site lies 0.42 eV lower, in rev-vdW-DF2 on the structures' mesh, and such structures weren't sought for themselves. The state at 3.8 Å isn't the lowest that was found. A structure with the guest over 2.4 Å from the site lies 0.22 eV lower, in rev-vdW-DF2 on the structures' mesh, and such structures weren't sought for themselves.", "rev-vdW-DF2": -1.08, "RPBE": -0.92, "BEEF-vdW": -0.9, "r²SCAN+rVV10": -1.26}, {"member": "W", "note": "The state at 3.8 Å isn't the lowest that was found. A structure with the guest over 2.4 Å from the site lies 0.08 eV lower, in rev-vdW-DF2 on the structures' mesh, and such structures weren't sought for themselves.", "rev-vdW-DF2": -0.73, "RPBE": -0.6, "BEEF-vdW": -0.57, "r²SCAN+rVV10": -0.84}]}]}